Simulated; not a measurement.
{"property": "binding energies and charge levels of a defect pair", "host": "4H-SiC", "formula": "SiC", "space_group": "P6_3mc", "defect": "F on a site of C next to Ti on a site of Si", "symbol": "F_C–Ti_Si", "method": "The defects' values and the gaps are calculated by DFT, and not measured. The main ones are the hybrid HSE06's, with r²SCAN's beside them where those were obtained. The program is the DFT code, a plane-wave PAW code, at 420 eV, with one mean-value k-point in each supercell. In every functional the cell is held at r²SCAN's lattice, and the host's sites and the distances between them are r²SCAN's. At each charge r²SCAN relaxed many starts in the small cell (sites, bonds made or broken, spins and random moves), and the best of those in the main cell. HSE06 then relaxed the best few at the charges that might be stable, with further starts where a carrier might settle on one atom. In the main cell the lowest states' energies add r²SCAN's change from that k-point to a 2×2×2 mesh. Charged cells have Kumagai and Oba's correction (Phys. Rev. B 89, 195205), by our own code, with the static permittivity. Band edges are the perfect crystal's in the same functional, a hybrid's from a coarse mesh plus r²SCAN's change to a fine one, and they aren't shifted to the measured gap. As a check of the size, r²SCAN's lowest structures were relaxed again in the large cell. There is no spin–orbit coupling, dispersion term or vibrational energy. Each run's spin is collinear and fixed. Open shells with no net spin were tried only on dangling bonds in a covalent crystal, or where some moments had turned over by themselves. Holes on separate anions were mostly tried only with parallel spins, so their net spin is undecided.", "known_error": "Against 60 measured levels of pairs, most of them in Si and none a deep one in an oxide, this method's HSE06 missed by 0.09 eV on average and by at most 0.42, so close levels or spins may be in the wrong order, and 14 of the 60 came out metastable or at or beyond a band's edge. Against 18 measured binding energies HSE06 missed by 0.21 eV on average and by at most 0.74, nearly always binding too strongly. Other functionals' values weren't checked against measurements. Levels in wide-gap oxides and nitrides are probably less sure, since they move with the share of exact exchange. The large cell moved about 95% of r²SCAN's levels and bindings by 0.09 eV or less, though it tends to move a layered host's further. Searching 61 defects again, with three times the random moves, found a lower state in HSE06 for 5 of them, by 0.2 to 0.5 eV, and at 7 of 183 stable charges.", "definitions": "The two parts are nearest neighbours of their kinds of site, and an interstitial lies beside its partner or on an atom beside it. A binding energy is the separate parts' energy less the pair's, so it's positive where they attract. At a fixed charge the parts share it in the cheapest way that their counted states allow, which may leave a hole (h⁺) or an electron (e⁻) to the crystal. At a given Fermi level each has its own stable charge, and electrons come and go at that level. A neutral defect is the lowest of its neutral state and its charged ones with their carriers given to the crystal, at the band's edge or self-trapped. Each charge has the lowest sites, shape and spin that were found for it, so a level may join states on unlike sites. Levels are thermodynamic. Stable charges, structures and unlabelled values are HSE06's. A level at or just beyond an edge is of a localised state, and may lie inside the real gap, above all where HSE06's is too narrow. Another functional's values are for the same charges, from its own valence band, and may lie outside its own gap. They're left out where no such state was obtained in it, or its lowest isn't counted. A state isn't counted if a carrier has over 30% of its weight spread on the far half of the atoms, so shallow, hydrogen-like levels are missing, and such a donor or acceptor shows as charged across the gap. Nor is one in which the host breaks down at an extreme charge, by joining its anions with more holes than the parts bring or by further atoms leaving their sites, though most that have a milder charge's shape do count, as do most pairs with v_O at +2. Such states weren't searched in full. A state's energy is its cell's less the perfect cell's, with its electrons exchanged at the valence band's top and no reservoir for its atoms. Its nearest atoms are in Å from its middle. An atom's moment is the spin in its share of the cell, which can be a neighbour's dangling bond's. A small v is a vacancy.", "notes_with_values_in_HSE06_unless_they_name_another_method": [], "band_gap_eV": {"HSE06": 3.14, "r2SCAN": 2.6}, "binding_energies": {"at_fixed_charge": [{"reaction": "F_C(+3) + Ti_Si(0) → F_C–Ti_Si(+3)", "binding_eV": {"HSE06": 0.75, "r2SCAN": 0.76, "r2SCAN_in_the_large_cell": 0.78}}, {"reaction": "F_C(+1) + Ti_Si(0) → F_C–Ti_Si(+1)", "binding_eV": {"HSE06": 0.88, "r2SCAN": 0.92, "r2SCAN_in_the_large_cell": 0.92}}, {"reaction": "F_C(0) + Ti_Si(0) → F_C–Ti_Si(0)", "binding_eV": {"HSE06": 1.8, "r2SCAN": 1.7, "r2SCAN_in_the_large_cell": 1.66}}, {"reaction": "F_C(0) + Ti_Si(-1) → F_C–Ti_Si(-1)", "binding_eV": {"HSE06": 2.28, "r2SCAN": 2.25, "r2SCAN_in_the_large_cell": 2.19}}], "by_fermi_level_in_HSE06": [{"fermi_level": "the valence band's top", "reaction": "F_C(+3) + Ti_Si(0) → F_C–Ti_Si(+3)", "binding_eV": {"HSE06": 0.75}}, {"fermi_level": "mid-gap", "reaction": "F_C(+1) + Ti_Si(0) → F_C–Ti_Si(+1)", "binding_eV": {"HSE06": 0.89}}, {"fermi_level": "the conduction band's bottom", "reaction": "F_C(-1) + Ti_Si(-1) → F_C–Ti_Si(-1) + e⁻", "binding_eV": {"HSE06": 2.16}}], "between_neutral_defects_in_HSE06": {"binding_eV": {"HSE06": 1.8}, "with_their_carriers_in_the_crystal": []}, "further_apart_in_r2SCAN": {"charge": 3, "about": "Some pairings beyond nearest neighbours, on the nearest pair's kinds of site, each relaxed once at its spin, with no search. A negative energy means that it's bound more strongly.", "pairings": [{"sites_apart_Å": 3.61, "energy_above_the_nearest_pair_eV": {"r2SCAN": 0.68}}]}}, "stable_charges_in_HSE06": [3, 1, 0, -1], "charge_transition_levels": [{"transition": "(+3/+1)", "above_valence_band_eV": {"HSE06": 1.04, "r2SCAN": 0.63, "r2SCAN_in_the_large_cell": 0.64}, "below_conduction_band_in_HSE06_eV": 2.1}, {"transition": "(+1/0)", "above_valence_band_eV": {"HSE06": 1.95, "r2SCAN": 1.62, "r2SCAN_in_the_large_cell": 1.66}, "below_conduction_band_in_HSE06_eV": 1.19}, {"transition": "(0/-1)", "above_valence_band_eV": {"HSE06": 2.53, "r2SCAN": 2.19, "r2SCAN_in_the_large_cell": 2.19}, "below_conduction_band_in_HSE06_eV": 0.61}], "levels_of_metastable_charges_between": [{"transition": "(+3/+2)", "above_valence_band_eV": {"HSE06": 1.05, "r2SCAN": 0.58, "r2SCAN_in_the_large_cell": 0.6}, "below_conduction_band_in_HSE06_eV": 2.09}, {"transition": "(+2/+1)", "above_valence_band_eV": {"HSE06": 1.04, "r2SCAN": 0.69, "r2SCAN_in_the_large_cell": 0.69}, "below_conduction_band_in_HSE06_eV": 2.1}], "parts_alone": {"F_C": {"stable_charges_in_HSE06": [3, 1, 0, -1], "charge_transition_levels": [{"transition": "(+3/+1)", "above_valence_band_eV": {"HSE06": 1.11, "r2SCAN": 0.71, "r2SCAN_in_the_large_cell": 0.71}, "below_conduction_band_in_HSE06_eV": 2.03}, {"transition": "(+1/0)", "above_valence_band_eV": {"HSE06": 2.86, "r2SCAN": 2.4, "r2SCAN_in_the_large_cell": 2.4}, "below_conduction_band_in_HSE06_eV": 0.28}, {"transition": "(0/-1)", "above_valence_band_eV": {"HSE06": 3.02, "r2SCAN": 2.59, "r2SCAN_in_the_large_cell": 2.54}, "below_conduction_band_in_HSE06_eV": 0.12}], "levels_of_metastable_charges_between": [{"transition": "(+3/+2)", "above_valence_band_eV": {"HSE06": 1.21, "r2SCAN": 0.76, "r2SCAN_in_the_large_cell": 0.75}, "below_conduction_band_in_HSE06_eV": 1.93}, {"transition": "(+2/+1)", "above_valence_band_eV": {"HSE06": 1.01, "r2SCAN": 0.67, "r2SCAN_in_the_large_cell": 0.67}, "below_conduction_band_in_HSE06_eV": 2.13}]}, "Ti_Si": {"stable_charges_in_HSE06": [0, -1], "charge_transition_levels": [{"transition": "(0/-1)", "above_valence_band_eV": {"HSE06": 3.02, "r2SCAN": 2.75, "r2SCAN_in_the_large_cell": 2.72}, "below_conduction_band_in_HSE06_eV": 0.12}]}}, "states": [{"method": "HSE06, with r²SCAN's change to the finer mesh in its energy", "charge": 3, "stable_for_fermi_levels_eV": [0.0, 1.04], "net_spin_μB": 0, "structure": "One F lies on a 4-fold site of C, with 3 Si at 1.93 to 2.37 Å and 1 Ti at 2.00 Å. One Ti lies on a 4-fold site of Si, with 3 C at 1.95 to 1.99 Å and 1 F at 2.00 Å. Those two atoms are 2.00 Å apart.", "energy_eV": {"HSE06": -2419.445}, "of_which_Kumagai_Oba_correction_eV": 1.651, "nearest_atoms": ["F 0.80 0.56 -0.25", "Ti -0.80 -0.56 0.25", "Si 0.74 2.37 0.41", "C -2.43 0.35 -0.32", "C -0.83 -2.43 -0.32", "C -0.82 -0.57 2.24", "Si 2.60 -0.74 0.46", "Si 0.74 0.34 -2.61"], "next_state_found": {"method": "HSE06, with r²SCAN's change to the finer mesh in its energy", "higher_by_eV": {"HSE06": 0.15}, "net_spin_μB": 0, "structure": "One F lies on a 4-fold site of C, with 3 Si at 1.97 to 2.34 Å and 1 Ti at 1.99 Å. One Ti lies on a 4-fold site of Si, with 3 C at 1.96 to 1.97 Å and 1 F at 1.99 Å. Those two atoms are 1.99 Å apart."}}, {"method": "HSE06, with r²SCAN's change to the finer mesh in its energy", "charge": 2, "stable_for_fermi_levels_eV": null, "net_spin_μB": 1, "structure": "One F lies 0.58 Å from a 4-fold site of C, with 2 Si at 1.90 to 1.93 Å and 1 Ti at 2.10 Å. One Ti lies on a 4-fold site of Si, with 3 C at 1.96 to 2.10 Å and 1 F at 2.10 Å. Those two atoms are 2.10 Å apart. Its largest moments, in μB, are 0.33 on Ti, 0.29 on Si and 0.10 on F.", "energy_eV": {"HSE06": -2418.397}, "of_which_Kumagai_Oba_correction_eV": 0.788}, {"method": "HSE06, with r²SCAN's change to the finer mesh in its energy", "charge": 1, "stable_for_fermi_levels_eV": [1.04, 1.95], "net_spin_μB": 0, "structure": "One F lies 0.79 Å from a 4-fold site of C, with 2 Si at 1.85 Å and 1 Ti at 2.14 Å. One Ti lies 0.35 Å from a 4-fold site of Si, with 3 C at 1.97 to 2.18 Å and 1 F at 2.14 Å. Those two atoms are 2.14 Å apart.", "energy_eV": {"HSE06": -2417.358}, "of_which_Kumagai_Oba_correction_eV": 0.233, "nearest_atoms": ["F 0.92 0.53 0.18", "Ti -0.92 -0.53 -0.18", "Si 2.31 -0.68 0.31", "Si 0.56 2.34 0.30", "C -1.02 -2.46 -0.53", "C -2.65 0.35 -0.53", "C -0.98 -0.56 2.00", "C 2.11 -0.60 2.12", "C 0.53 2.13 2.11"], "next_state_found": {"method": "HSE06, with r²SCAN's change to the finer mesh in its energy", "higher_by_eV": {"HSE06": 0.06}, "net_spin_μB": 0, "structure": "One F lies 0.84 Å from a 4-fold site of C, with 1 Si at 1.65 Å and 1 Ti at 1.94 Å. One Ti lies on a 4-fold site of Si, with 1 F at 1.94 Å and 3 C at 1.99 Å. Those two atoms are 1.94 Å apart."}}, {"method": "HSE06, with r²SCAN's change to the finer mesh in its energy", "charge": 0, "stable_for_fermi_levels_eV": [1.95, 2.53], "net_spin_μB": 1, "structure": "One F lies 0.85 Å from a 4-fold site of C, with 1 Si at 1.62 Å and 1 Ti at 2.03 Å. One Ti lies on a 4-fold site of Si, with 3 C at 1.98 to 2.08 Å and 1 F at 2.03 Å. Those two atoms are 2.03 Å apart. Its largest moments, in μB, are 0.55 on Ti.", "energy_eV": {"HSE06": -2415.409}, "of_which_Kumagai_Oba_correction_eV": 0, "nearest_atoms": ["F 0.58 -0.33 -0.76", "Ti -0.58 0.33 0.76", "Si 0.74 -0.43 -2.36", "C -0.73 0.41 2.73", "C -2.33 -0.50 0.01", "C -0.74 2.26 0.01", "Si 2.29 0.41 0.85", "Si 0.79 -2.20 0.85", "C 0.77 1.39 -2.59", "C -0.82 -1.37 -2.59"], "next_state_found": {"method": "HSE06, with r²SCAN's change to the finer mesh in its energy", "higher_by_eV": {"HSE06": 0.06}, "net_spin_μB": 1, "structure": "One F lies 0.84 Å from a 4-fold site of C, with 1 Si at 1.60 Å and 1 Ti at 2.01 Å. One Ti lies 0.32 Å from a 4-fold site of Si, with 3 C at 1.99 to 2.18 Å and 1 F at 2.01 Å. Those two atoms are 2.01 Å apart. Its largest moments, in μB, are 0.61 on Ti and 0.15 on Si."}}, {"method": "HSE06, with r²SCAN's change to the finer mesh in its energy", "charge": -1, "stable_for_fermi_levels_eV": [2.53, 3.14], "net_spin_μB": 0, "structure": "One F lies 0.88 Å from a 4-fold site of C, with 1 Si at 1.60 Å and 1 Ti at 2.04 Å. One Ti lies 0.33 Å from a 4-fold site of Si, with 3 C at 2.00 to 2.13 Å and 1 F at 2.04 Å. Those two atoms are 2.04 Å apart.", "energy_eV": {"HSE06": -2412.878}, "of_which_Kumagai_Oba_correction_eV": 0.095, "nearest_atoms": ["F 0.59 -0.29 -0.78", "Ti -0.59 0.29 0.78", "Si 0.65 -0.42 -2.37", "C -0.83 0.42 2.76", "C -2.42 -0.52 0.03", "C -0.83 2.27 0.03", "Si 2.10 0.49 0.90", "C 0.67 1.41 -2.58", "Si 0.56 -2.15 0.87", "C -0.91 -1.36 -2.56", "C 2.22 -1.34 -2.54"], "next_state_found": {"method": "HSE06, with r²SCAN's change to the finer mesh in its energy", "higher_by_eV": {"HSE06": 0.05}, "net_spin_μB": 0, "structure": "One F lies between the sites, with 1 Si at 1.61 Å and 1 Ti at 2.02 Å. One Ti lies on a 4-fold site of Si, with 3 C at 2.01 to 2.14 Å and 1 F at 2.02 Å. A 4-fold site of C is empty, 1.03 Å from the F and 1.64 Å from the Ti. Those two atoms are 2.02 Å apart."}}, {"method": "HSE06, with r²SCAN's change to the finer mesh in its energy", "charge": -2, "stable_for_fermi_levels_eV": null, "net_spin_μB": 1, "structure": "One F lies 0.88 Å from a 4-fold site of C, with 1 Si at 1.59 Å and 1 Ti at 2.00 Å. One Ti lies 0.43 Å from a 4-fold site of Si, with 1 F at 2.00 Å, 3 C at 2.05 to 2.22 Å and 2 Si at 2.62 to 2.63 Å. Those two atoms are 2.00 Å apart. Its largest moments, in μB, are 0.76 on Ti.", "energy_eV": {"HSE06": -2409.552}, "of_which_Kumagai_Oba_correction_eV": 0.517}, {"method": "HSE06, with r²SCAN's change to the finer mesh in its energy", "charge": -3, "stable_for_fermi_levels_eV": null, "net_spin_μB": 2, "structure": "One F lies 0.95 Å from a 4-fold site of C, with 1 Si at 1.62 Å and 1 Ti at 2.02 Å. One Ti lies 0.50 Å from a 4-fold site of Si, with 1 F at 2.02 Å, 3 C at 2.08 to 2.30 Å and 2 Si at 2.56 to 2.63 Å. Those two atoms are 2.02 Å apart. Its largest moments, in μB, are 0.78 on Ti and 0.24 on Si.", "energy_eV": {"HSE06": -2405.749}, "of_which_Kumagai_Oba_correction_eV": 1.23}], "search": {"charges_tried": [-3, -2, -1, 0, 1, 2, 3, 4, 5], "r2SCAN_relaxations_in_the_small_cell": 466, "r2SCAN_relaxations_in_the_main_cell": 64, "HSE06_relaxations": 39}, "host_crystal": {"lattice": "relaxed in r²SCAN", "primitive_cell_Å": ["3.0775 0.0000 0.0000", "-1.5388 2.6652 0.0000", "0.0000 0.0000 10.0765"], "atoms_Å": ["Si 0.0000 0.0000 10.0762", "Si 0.0000 0.0000 5.0380", "Si 0.0000 1.7768 2.5194", "Si 1.5388 0.8884 7.5577", "C 0.0000 0.0000 1.8885", "C 0.0000 0.0000 6.9268", "C 0.0000 1.7768 4.4143", "C 1.5388 0.8884 9.4526"], "static_permittivity_in_r2SCAN_xx_yy_zz": [9.7, 9.7, 10.4], "supercells": {"small": {"atoms": 96, "nearest_image_Å": 10.7}, "main": {"atoms": 160, "nearest_image_Å": 12.3, "matrix": [[0, 4, 0], [2, -1, -1], [-5, -2, 0]], "k_point": [0.188, 0.145, 0.25]}, "large": {"atoms": 320, "nearest_image_Å": 15.9}}}, "run_times": ["search of many r²SCAN relaxations, four at a time, in the small cell, 13 runs (96 atoms): 564 to 1,179 s each on 16 vCPUs (AMD EPYC, Intel Xeon).", "r²SCAN relaxation, in the main cell, 66 runs: 28 to 141 s each on 8 vCPUs (AMD EPYC, Intel Xeon).", "HSE06 band edges, in the primitive cell (8 atoms): 8 s on 32 vCPUs (AMD EPYC).", "r²SCAN band edges, in the primitive cell, 2 runs (8 atoms): 6 to 10 s each on 32 vCPUs (AMD EPYC).", "HSE06 relaxation, in the main cell, 40 runs: 5 to 19 s each on one H100.", "r²SCAN single point, in the main cell on 2×2×2 k-points, 49 runs: 27 to 93 s each on 16 vCPUs (AMD EPYC, Intel Xeon).", "r²SCAN single point, in the main cell, 21 runs: 18 to 68 s each on 8 vCPUs (AMD EPYC, Intel Xeon).", "r²SCAN relaxation, in the large cell: 31 s on 32 vCPUs (AMD EPYC).", "r²SCAN relaxation, in the large cell, 5 runs: 5 to 7 s each on one H100."]}